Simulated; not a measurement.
{"formula": "Ta5Pd2", "space_group": "I4/mmm", "property": "relaxed structure and formation energy", "method": {"name": "r²SCAN", "program": "dft", "known_error": "On alloys and other crystals with few anions or none in our tests, it missed measured formation enthalpies by 0.05 eV per atom and volumes by 1.5% on average. Its competing phases and elements may have used one too. Put on one zero, their energies agreed within 0.13 meV per atom in nine of ten, but about one magnetic run in fifty ended in another state."}, "notes": ["A learned potential took the relaxation's first steps, and DFT finished it. No distortion of lower symmetry was looked for, except any that an order of spins or orbitals brings, so the crystal may be unstable against one.", "The values with spin–orbit coupling rest on a further run, with no atom moved. All the others leave it out.", "The hull is built from a list of measured and predicted phases of these elements, in the same method. Most of those were relaxed by a learned potential and then loosely by DFT, which in a few left the potential's cell as it was.", "In our tests the cohesive energies of 22 transition metals missed by 0.4 eV per atom on average, and a compound carries its elements' errors in proportion.", "The states at the Fermi level are averaged over about 0.1 eV.", "A label such as Ta1 counts that element's sites, in the structure's order.", "The formation energy is relative to bcc Ta and fcc Pd (ferromagnetic in r²SCAN, unlike the real metal; the moments lower it by about 10 meV per atom).", "Our list of phases has no other structure of this formula, so none was compared."], "values": {"formation_energy_eV_per_atom": -0.228, "energy_above_hull_meV_per_atom": 2, "cohesive_energy_eV_per_atom": 7.08, "band_gap_eV": 0.0, "states_at_fermi_level_per_eV_per_atom": 0.79, "unenhanced_sommerfeld_coefficient_mJ_per_K2_per_mol_of_atoms": 1.86, "density_g_per_cm3": 15.52, "volume_Å3_per_atom": 17.08, "magnetic_order": "none", "formation_energy_with_spin_orbit_eV_per_atom": -0.23, "band_gap_with_spin_orbit_eV": 0.0, "states_at_fermi_level_with_spin_orbit_per_eV_per_atom": 0.82, "dimensions_of_bonding": 3, "is_polar": false, "nearest_neighbours_Å": {"Ta–Pd": 2.71, "Ta–Ta": 2.85}, "neighbours": {"Ta1": "14 Ta (8 at 2.85, 4 at 3.29 and 2 at 3.33 Å)", "Ta2": "5 Pd (4 at 2.71 and 1 at 3.00 Å) and 9 Ta (4 at 2.87, 4 at 3.29 and 1 at 3.33 Å)", "Ta3": "13 Ta (4 at 2.85, 4 at 2.87 and 5 at 3.29 Å) and 1 Pd at 3.09 Å", "Pd": "6 Ta (4 at 2.71, 1 at 3.00 and 1 at 3.09 Å) and 4 Pd at 2.82 Å"}, "lowest_mixture_of_other_formulas": [{"formula": "Ta2Pd", "space_group": "P4/nmm", "share_of_atoms": 0.786, "formation_energy_eV_per_atom": -0.267, "structure_is_from": "OQMD"}, {"formula": "Ta8Pd", "space_group": "I4/mmm", "share_of_atoms": 0.214, "formation_energy_eV_per_atom": -0.096, "structure_is_by_analogy": true}], "energy_above_that_mixture_meV_per_atom": 2}, "structure": {"cell": {"a": 3.286, "c": 22.146}, "sites": [["Ta", "2a", 0, 0, 0], ["Ta", "4e", 0, 0, 0.1506], ["Ta", "4e", 0, 0, 0.4257], ["Pd", "4e", 0, 0, 0.2862]], "relaxed_in": "r²SCAN", "before_relaxation": {"source": "a calculated one from the Alexandria database", "space_group": "I4/mmm", "cell": {"a": 3.301, "c": 22.336}, "sites": [["Ta", "2a", 0, 0, 0], ["Ta", "4e", 0, 0, 0.1499], ["Ta", "4e", 0, 0, 0.4257], ["Pd", "4e", 0, 0, 0.2867]]}}, "notes_on_the_results": {"notes": ["The relaxed crystal is itself among the listed phases, one from Alexandria.", "No lower state came from starting with parallel or opposed spins."]}, "run_times": {"relaxation_and_ground_state": ["The learned potential PET-MAD, first guess at the structure, which DFT may not use (7 atoms): 12 s on 4 vCPUs (AMD EPYC).", "r²SCAN single point, 18 runs: from 6 s (7 atoms, 81 k-points, spin-polarised) to 37 s (14 atoms, 128 k-points, spin-polarised, light settings) on 4 vCPUs (AMD EPYC), summing to 4.5 min.", "r²SCAN relaxation (7 atoms, 324 k-points, 6 steps): 15 s on 4 vCPUs (AMD EPYC).", "r²SCAN relaxation (7 atoms, 675 k-points, 6 steps): 8 s on 16 vCPUs (AMD EPYC).", "r²SCAN single point with band energies (7 atoms, 400 k-points, bands at 157 k-points): 25 s on 4 vCPUs (AMD EPYC).", "r²SCAN single point with density of states (7 atoms, 243 k-points, 1,944-point k-mesh for the density of states): 10 s on 4 vCPUs (AMD EPYC).", "r²SCAN+SOC single point with density of states (7 atoms, 243 k-points, 1,944-point k-mesh for the density of states): 16 s on 16 vCPUs (AMD EPYC).", "Together these used 29 vCPU-minutes."]}}